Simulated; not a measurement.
{"formula": "Ni3PtO", "space_group": "Pm-3m", "property": "optical response and colour of a metal", "method": {"name": "r²SCAN", "program": "dft", "known_error": "In our tests on 21 metals, its reflectance near 633 nm missed the measured one by 4 percentage points in the median, but by 19 to 28 in copper, TiN and AuAl₂, and in an earlier test by 38 in VN."}, "notes": ["The spectrum is that of independent particles, without local fields or spin–orbit coupling. The free electrons' damping isn't calculated, but taken as 0.1 eV. The transitions between bands are smeared by 0.1 eV, and their lifetimes, which would smooth peaks and dips, are left out.", "A reflectance is a flat surface's at normal incidence, and the colour is that of its mirror reflection in daylight. They and ε are means over polarisations. The film is free-standing and has that mean ε, and the sunlight is AM1.5G. The sphere is far smaller than the wavelength, and a value for a range is a mean over photon energy.", "These are the figures of the magnetic order that is given, and can change much with that order. The plasma energy and colour can be far off if the moments are false. Its magnetic order, with its orbitals, has less symmetry than the structure, and so adds to any difference between polarisations. Domains, or warmth, would average that part out.", "The lowest plasmon is taken as the first energy at which ε₁ rises through zero with an ε₂ under 2, or under 5 if that zero is sharp.", "The remaining notes are on the crystal's structure and ground state.", "r²SCAN can give a metal moments that are too large, or that the real one lacks, and can choose the wrong order."], "caution": "The crystal's structure or ground state is in some doubt; see the notes after the results.", "structure": {"cell": {"a": 3.833}, "sites": [["Ni", "3c", 0, 0.5, 0.5], ["Pt", "1a", 0, 0, 0], ["O", "1b", 0.5, 0.5, 0.5]], "relaxed_in": "r²SCAN", "starting_structure": "a calculated one from the Alexandria database"}, "values": {"unscreened_plasma_energy_of_free_electrons_eV": 3.95, "lowest_plasmon_eV": null, "interband_onset_eV": null, "reflectance_percent": {"450 nm": 49, "550 nm": 57, "633 nm": 60, "650 nm": 61}, "permittivity_at_633_nm": {"ε1": -6.1, "ε2": 20}, "interband_ε2": {"0.5 eV": 71, "0.75 eV": 43, "1 eV": 34, "1.25 eV": 32, "1.5 eV": 29, "2 eV": 19, "3 eV": 12, "5 eV": 6.0}, "plasmonic_quality_−ε1/ε2_at_633_nm": 0.3, "colour_CIELAB": {"L*": 80, "a*": 2, "b*": 7, "C*": 8}, "sunlight_absorbed_by_an_opaque_piece_percent": 40, "daylight_through_a_10_nm_film_percent": 27, "width_of_hyperbolic_range_eV": null, "absorption_of_a_small_sphere_in_water_um2_per_um3": {"400 to 700 nm": 18, "700 to 1350 nm": 4.7}, "mean_interband_ε2_from_800_to_2500_nm": 39}, "ground_state": {"method": "r²SCAN", "program": "dft", "energy_above_hull_meV_per_atom": 264, "magnetic_order": "ferrimagnetic"}, "notes_on_the_results": {"notes": ["The free electrons' plasma energy is 3.95 eV (4.2 along c, 3.8 along b and 3.8 along a). The mean ε₁ first rises through zero at 6.98 eV, but with an ε₂ of 2.7 that is too damped to count as a plasmon. With such a loss a zero counts only if its width is under a fifth of its energy, and this one's width is 5.84 eV. The mean ε has no plasmon up to 24 eV.", "Up to 8 eV, the mean ε₂ of the transitions between bands has a local peak of 72 at 0.5 eV. It is already over 1 at 0.3 eV, the lowest energy that is looked at, so no onset is given.", "At 633 nm, depending on the polarisation, the reflectance runs from 58 to 63%, a contrast of 5 points.", "The absorption of a small sphere of it in water has no strong, clear peak between 0.5 and 5 eV, but rises to 84 μm² per μm³ by 5 eV. The sphere's plasmon needs ε₁ near −3.5 and a small ε₂.", "From 1.13 eV to 1.71 eV, ε₁ is negative for one polarisation and positive for another, and that is the widest of several such stretches. But to count as hyperbolic it has to be larger in size than ε₂ in both, and no such range is 0.05 eV wide. Within that stretch it comes nearest at 1.32 eV, where ε is −7.8 + 32i along a and 5.6 + 27i along c.", "The order of its spins splits polarisations that the structure makes alike, so its contrast between polarisations and any hyperbolic range may owe something to that order, and aren't given as values.", "The remaining notes are on the crystal's structure and ground state.", "In its magnetic order, a distortion strains the crystal by up to 0.6%, which is averaged out in the structure that is given."]}, "run_times": {"this_property": ["r²SCAN single point with independent-particle optics (5 atoms, 1,458 k-points, 80 bands, k·p interpolation between the k-points, spin-polarised): 1.9 min on 4 vCPUs (AMD EPYC)."]}}